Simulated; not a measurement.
{"material": "amorphous MgAl₂O₄", "defect": "N in place of O", "method": "These results are calculated by density functional theory, in the hybrid HSE06 unless a key names another functional. The film is modelled by 6 periodic cells, with no surface, which were chosen from 8 for a low energy and a wide gap. First the learned potential PET-MAD-S 1.6 quenched them from the melt at about 60 K/ps, with springs to keep hot anions from pairing. r²SCAN then aged each by keeping whichever of over 100 local disturbances lowered it, and r²SCAN+rVV10 relaxed it to zero stress. Plain r²SCAN then relaxed its atoms once more. Each site is a random O atom of a cell. The film only relaxes about the defect, and isn't melted or annealed with it, so an impurity that was there during growth may be bonded otherwise. Our plane-wave PAW DFT code relaxed each charge at fixed volume and spin, first in r²SCAN (500 eV) from distorted starts and from the neighbouring charges' structures, and then in HSE06 (450 eV) from the best of those, at the k-point (¼, ¼, ¼), with Γ too for the band edges. Spin–orbit coupling and zero-point motion are left out. Charged cells have Kumagai and Oba's correction, and vertical levels that of Gake et al., both in our own code, with the film's dielectric constants from perturbation theory in r²SCAN, at Γ in one to three of its cells.", "known_error": "In our tests, mostly on vacancies, H and main-group guests in oxides and nitrides, a site's thermodynamic level in HSE06 moved by 0.05 eV in VASP at the same structures (root mean square), by 0.2 in a cell four times as large, and by 0.2 with 60% more starts, which moved a mean of six sites by 0.1. Most hardly moved, and a few by 1 eV or more. Those starts moved HSE06's vertical levels by 0.4 eV, and formation energies in both HSE06 and r²SCAN by 0.2, apart from two sites in Si₃N₄. Where we compared them, HSE06's gaps of such cells lay from about 1.5 eV under measured ones (SiO₂ and AlN) to about 1 over (Nb₂O₅), so whether a level near an edge is in a real film's gap isn't settled.", "check_against_measurements": "In HSE06, eleven vertical levels in amorphous oxides were 0.9 eV from measured absorption, photoemission and detrapping energies (root mean square), which misses our bar of 0.6, though an absorption also has the attraction that these leave out. The error in a change was 1.2 eV, against 2.1 for predicting none. HSE06's thermodynamic levels in two silicate glasses failed against redox potentials in melts: under 80% of pairs were in order, and changes were worse than predicting none. A melt compensates each charge and these cells don't, and the errors follow the defect's charge, by about 1 eV for each unit.", "definitions": "A level is the Fermi level at which two relaxed charges are equal in energy, whatever barrier lies between them. A vertical level keeps the atoms of its first charge, and has no attraction between electron and hole. Each method's edges are its own highest filled and lowest empty levels of the same cell with nothing added. They can be tail states, and they and the film's own traps can lie on the miscoordinated atoms that a fast quench leaves. U is the level at which a charge gains an electron less that at which it loses one. It is given only at sites where every carrier is on or beside the defect, so its mean needn't be the difference of the mean levels. A carrier counts as spread if under about half of it lies in a sphere of 15 atoms' volume. So small a cell can't hold a shallow, hydrogen-like state. A state with no unpaired electron is spin-restricted. Each method has its own state of each charge, which is the lowest that it found, except that one with a spread carrier has to be 0.7 eV lower to count, and one with a carrier trapped elsewhere 0.5 eV. Charges that weren't tried can be lower, as the film itself can trap further carriers. A bond is any contact within 0.45 Å of the covalent radii's sum that no third atom bridges at over 80°. Formation energies have the Fermi level at the method's own valence edge, and exchange atoms with N₂ molecules and O₂ molecules. They leave out what the glass itself gained, where undoing the defect shows a gain. An atom's spin or share is that in its Voronoi cell.", "charges_tried": ["+1", "0", "−1"], "site": "5 of 6", "place_angstrom": [0.56, 7.33, 8.94], "bonds_of_the_O_that_was_there_in_r2scan": "Al at 1.77, Al at 1.83, Mg at 2.06, Al at 2.06 Å", "the_host_cells_atoms_by_number_of_bonds_in_r2scan": {"Al": {"4": 20, "5": 8, "6": 2}, "Mg": {"4": 2, "5": 10, "6": 3}, "O": {"2": 1, "3": 31, "4": 27, "5": 1}}, "structure_before_relaxing_made_from_the_r2scan_host": {"lattice_angstrom": [[10.273, 0.013, -0.194], [0.013, 10.474, -0.125], [-0.193, -0.126, 10.671]], "positions_angstrom": {"Al1": [0.0, 4.63, 5.77], "Al2": [-0.74, 8.29, 9.81], "Al3": [2.14, 2.19, 1.51], "Al4": [6.26, 0.18, 3.02], "Al5": [10.37, 5.87, 7.88], "Al6": [6.32, 7.61, 3.11], "Al7": [8.72, 0.2, 7.76], "Al8": [4.37, 4.16, 2.86], "Al9": [6.76, 8.3, 8.39], "Al10": [1.55, 3.83, 8.98], "Al11": [5.76, 2.62, 5.35], "Al12": [2.84, 1.79, 7.32], "Al13": [0.47, 4.34, 3.22], "Al14": [10.03, 9.59, 5.13], "Al15": [5.67, 7.75, 0.19], "Al16": [7.42, 4.69, 3.81], "Al17": [0.39, 2.0, 6.72], "Al18": [4.22, 7.07, 7.0], "Al19": [1.99, 5.23, 0.73], "Al20": [8.89, 7.08, 4.88], "Al21": [1.87, 9.85, 3.3], "Al22": [3.37, 7.09, 2.07], "Al23": [8.21, 9.26, 1.19], "Al24": [4.04, 2.25, 9.88], "Al25": [7.39, 5.6, 9.56], "Al26": [3.21, 9.49, 5.88], "Al27": [6.65, 3.67, 0.79], "Al28": [2.37, 7.4, 9.91], "Al29": [8.36, 1.2, 10.35], "Al30": [5.61, 0.79, 7.33], "Mg31": [6.28, 5.41, 6.61], "Mg32": [3.41, 10.07, 0.82], "Mg33": [1.05, 0.64, 9.88], "Mg34": [7.96, 3.09, 7.39], "Mg35": [3.9, 9.6, 8.66], "Mg36": [5.98, 0.21, 10.63], "Mg37": [9.9, 3.89, 0.16], "Mg38": [1.71, 7.2, 4.77], "Mg39": [6.58, 9.02, 5.76], "Mg40": [1.33, 8.95, 7.93], "Mg41": [2.93, 4.34, 5.94], "Mg42": [3.59, 1.8, 4.21], "Mg43": [4.37, 4.91, 9.1], "Mg44": [9.98, 1.05, 2.37], "Mg45": [0.39, 7.25, 2.09], "O46": [5.7, 1.5, 4.0], "O47": [10.15, 7.26, 3.76], "O48": [1.33, 4.84, 7.26], "O49": [9.46, 6.09, 6.3], "O50": [1.82, 7.02, 0.8], "O51": [4.99, 0.96, 9.04], "O52": [2.54, 5.44, 9.72], "O53": [7.84, 9.97, 10.31], "O54": [6.24, 9.16, 3.88], "O55": [4.87, 9.74, 6.64], "O56": [8.09, 7.31, 9.12], "O57": [8.47, 1.66, 8.68], "O58": [9.7, 8.46, 0.71], "O59": [0.38, 5.21, 1.72], "O60": [7.21, 9.8, 7.57], "O61": [4.3, 3.75, 4.61], "O62": [-0.16, 4.63, 9.3], "O63": [9.19, 4.47, 3.9], "O64": [2.23, 8.13, 3.03], "O65": [3.18, 5.26, 2.06], "O66": [3.04, 1.4, 0.02], "O67": [9.75, 0.51, 6.35], "O68": [9.53, 3.25, 6.27], "O69": [-0.35, 9.75, 8.82], "O70": [7.2, 2.04, 0.5], "O71": [3.58, 2.65, 2.39], "O72": [1.2, 8.77, 5.97], "O73": [5.58, 8.85, 9.58], "O74": [4.86, 6.79, 2.92], "O75": [3.26, 3.12, 8.54], "O76": [2.59, 0.02, 7.49], "O77": [5.27, 10.39, 1.46], "O78": [1.7, 3.54, 0.2], "O79": [7.38, 6.5, 4.08], "O80": [0.81, 2.7, 2.74], "O81": [6.86, 1.73, 6.55], "O82": [6.26, 4.2, 2.49], "O83": [1.39, 5.01, 4.65], "O84": [1.92, 0.38, 2.01], "O85": [6.06, 7.38, 7.02], "O86": [0.24, 10.21, 3.8], "O87": [3.47, 7.71, 5.59], "O88": [10.11, 1.62, 0.37], "O89": [4.01, 7.94, 0.6], "O90": [4.95, 3.56, 10.54], "O91": [1.08, 2.06, 8.36], "O92": [7.18, 4.68, 8.12], "O93": [6.96, 7.98, 1.43], "O94": [2.16, 9.3, 9.86], "O95": [4.42, 1.91, 6.47], "O96": [6.82, 4.07, 5.32], "O97": [4.34, 5.33, 7.08], "O98": [3.04, -0.04, 4.55], "O99": [5.75, 6.18, 9.93], "O100": [3.27, 7.72, 8.31], "O101": [1.92, 2.39, 5.91], "O102": [8.03, 0.1, 2.45], "O103": [8.56, 8.67, 5.49], "O104": [8.01, 4.65, 0.22], "N105": [0.56, 7.33, 8.94]}}, "gap_in_hse06_ev": 5.15, "gap_in_r2scan_ev": 4.05, "levels": [{"charges": "+1/0", "above_valence_edge_in_hse06_ev": 1.42, "below_conduction_edge_in_hse06_ev": 3.73, "above_valence_edge_in_r2scan_ev": 0.38}, {"charges": "0/−1", "above_valence_edge_in_hse06_ev": 1.62, "below_conduction_edge_in_hse06_ev": 3.52, "above_valence_edge_in_r2scan_ev": 0.84}], "vertical_levels": [{"from_charge": "0", "to_charge": "−1", "above_valence_edge_in_hse06_ev": 3.29, "below_conduction_edge_in_hse06_ev": 1.86}, {"from_charge": "−1", "to_charge": "0", "above_valence_edge_in_hse06_ev": 0.1, "below_conduction_edge_in_hse06_ev": 5.05}], "u_by_charge_in_hse06_ev": {"0": 0.21}, "states_in_hse06": [{"charge": "+1", "unpaired_electrons": 0, "carriers": "on or beside the defect", "lowest_of_the_charges_tried_at_fermi_levels": "below 1.42 eV", "formation_energy_in_hse06_ev": 4.09, "formation_energy_in_r2scan_ev": 5.05, "correction_included_in_hse06_ev": 0.2, "bonds_of_the_added_N": "O at 1.53, Al at 1.90, Al at 1.91, Al at 2.08, Mg at 2.32 Å", "new_bonds_between_anions": ["O50–N105 at 1.53 Å"], "other_minima": [{"uncorrected_energy_over_this_in_hse06_ev": 0.64, "unpaired_electrons": 2, "carriers": "some trapped elsewhere in the film"}], "unpaired_electrons_tried_in_either_method": [0, 2], "starts": {"HSE06": 2, "r²SCAN": 15}, "largest_force_ev_per_angstrom": 0.031, "relaxed_positions_of_atoms_that_moved_over_0.15_angstrom": {"Al2": [-0.88, 8.4, 9.93], "Al22": [3.55, 7.09, 2.28], "Al28": [2.55, 7.43, 9.84], "O50": [1.23, 7.04, 0.08], "O52": [2.71, 5.53, 9.78], "O58": [9.63, 8.56, 0.84], "O59": [0.5, 5.32, 1.74], "O64": [2.19, 8.08, 2.85], "O74": [4.97, 6.66, 3.11], "O89": [3.92, 7.8, 0.68], "N105": [0.54, 7.25, 9.34]}}, {"charge": "0", "unpaired_electrons": 1, "carriers": "on or beside the defect", "lowest_of_the_charges_tried_at_fermi_levels": "above 1.42 eV and below 1.62 eV", "formation_energy_in_hse06_ev": 5.51, "formation_energy_in_r2scan_ev": 5.43, "bonds_of_the_added_N": "Al at 1.84, Al at 1.89, Al at 2.04, Mg at 2.20 Å", "atoms_with_most_spin": [{"atom": "N105", "spin": 0.8}], "unpaired_electrons_tried_in_either_method": [1], "starts": {"HSE06": 1, "r²SCAN": 15}, "largest_force_ev_per_angstrom": 0.028}, {"charge": "−1", "unpaired_electrons": 0, "lowest_of_the_charges_tried_at_fermi_levels": "above 1.62 eV", "formation_energy_in_hse06_ev": 7.13, "formation_energy_in_r2scan_ev": 6.28, "correction_included_in_hse06_ev": 0.2, "bonds_of_the_added_N": "Al at 1.77, Al at 1.81, Al at 1.87, Mg at 2.04 Å", "unpaired_electrons_tried_in_either_method": [0], "starts": {"HSE06": 1, "r²SCAN": 8}, "largest_force_ev_per_angstrom": 0.025, "relaxed_positions_of_atoms_that_moved_over_0.15_angstrom": {"Al28": [2.18, 7.36, 9.77], "O74": [4.86, 6.69, 3.08], "O89": [4.14, 8.1, 0.87], "O100": [3.39, 7.66, 8.41]}}]}